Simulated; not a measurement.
{"formula": "AgUBr5", "space_group": "C2/c", "property": "refractive index and optical absorption", "method": {"name": "r²SCAN+rVV10 by independent particles, moved to HSE06's gap, without excitons, local fields, phonons or spin–orbit coupling", "program": "dft", "known_error": "We have no test on magnets, and in our tests on 54 other crystals with direct gaps over 1.2 eV, it missed the refractive index measured below the gap by 3% on average."}, "notes": ["Spin–orbit coupling, which is left out, splits a partly filled f shell, and may change the gap and this spectrum markedly.", "The onsets share the error of HSE06's gap. We have no test on such magnets, and in our tests on four magnetic dioxides of actinides HSE06 missed the measured gap by 0.3 eV on average.", "The remaining notes are on the crystal's structure and ground state.", "A partly filled 5f shell has several states in r²SCAN, and a calculation can end in one that is up to 0.1 eV per atom above the lowest, with another gap and another ranking of the magnetic orders.", "The ground state's moments on uranium are the spins alone, without the orbital moments that spin–orbit coupling brings. The real moments on uranium, and their order, may be quite different, or they may vanish.", "r²SCAN puts the filled 5f levels of uranium too high and the empty ones too low, so the real gap may be much wider than r²SCAN's, as it was by 1.5 to 2 eV in our tests of three dioxides.", "With spin–orbit coupling a gap in r²SCAN+rVV10 is usually too narrow, so it needn't be nearer the real one than the gap without.", "r²SCAN+rVV10 can choose the wrong magnetic order, or give one to a crystal that really has none."], "caution": "Some of these results are doubtful; see the notes after them.", "values": {"refractive_index_at_long_wavelengths": 1.95, "electronic_permittivity": 3.79, "refractive_index_at_589_nm": 2.0, "refractive_index_at_589_nm_by_polarisation": {"at 33° from a": 1.93, "along b": 2.03, "at 53° from c": 2.05}, "birefringence_at_long_wavelengths": 0.114, "birefringence_at_589_nm": 0.123, "abbe_number": 22, "onset_of_direct_absorption_at_1_per_μm_eV": 3.1, "onset_above_band_gap_eV": 0.09, "onset_of_direct_absorption_at_10_per_μm_eV": 4.08, "direct_absorption_at_589_nm_per_μm": 0, "efficiency_of_an_ideal_solar_cell_0.5_μm_thick_by_direct_absorption_percent": 2.4}, "structure": {"cell": {"a": 13.28, "b": 6.806, "c": 10.587, "beta": 109.48}, "sites": [["Ag", "4e", 0, 0.3839, 0.25], ["U", "4a", 0, 0, 0], ["Br", "4e", 0, 0.8145, 0.25], ["Br", "8f", 0.12, 0.3311, 0.4912], ["Br", "8f", 0.1828, 0.1789, 0.1477]], "relaxed_in": "r²SCAN+rVV10", "starting_structure": "a calculated one from the Alexandria database"}, "ground_state": {"method": "r²SCAN+rVV10", "program": "dft", "energy_above_hull_meV_per_atom": 52, "magnetic_order": "ferromagnetic", "kind_of_order_is_decided_in_this_method": false}, "notes_on_the_results": {"notes": ["Every transition is moved up by 1.88 eV, which makes the least direct gap 3.01 eV, as in HSE06. That is also its band gap.", "The transition across r²SCAN+rVV10's least direct gap, at Γ, is forbidden or nearly so: its Kane energy 2|p|²/m is under 0.01 eV. No transition at that point up to 3.0 eV higher has a mean Kane energy of 1 eV.", "Some polarisation reaches 1 per μm at 3.08 eV, but from 3.48 to 3.70 eV none does, and only at 3.81 eV do they all. The first polarisation lies along b and the last at 38° from c, 90° apart. In between, the strongest absorption falls back to 0.00 per μm, at 3.60 eV.", "Up to 10 eV, the mean ε₂, smoothed by 0.1 eV, has 5 peaks, of which the lowest in energy and the most prominent are 0.25 at 3.2 eV, 0.88 at 4.0 eV, 2.5 at 5.8 eV and 4.0 at 7.5 eV.", "The mean indices, the absorption, its onsets and the efficiency are from n and k averaged over the three principal polarisations, whose permittivities are the eigenvalues of the complex tensor. The electronic permittivity is the mean of those eigenvalues in the static limit, and so needn't be the mean index squared.", "Sunlight (AM1.5G) offers 1.8 mA/cm² above the band gap of 3.01 eV, of which a film 500 nm thick on a mirror, with no reflection at its front, absorbs 1.0. With only the radiative loss of a perfect absorber with that gap, a film's efficiency would be 2.4%. That is as uncertain as the absorption near the edge.", "The shift exceeds the gap that it corrects, so the strength of the absorption near the edge is uncertain. Where that absorption is strong, the index is uncertain too, even at long wavelengths. In a magnet one shift for all transitions is crude, and those within an ion's own shell, which colour many such crystals, are missing. Local fields would lower the index and the absorption most for light polarised perpendicular to its layers. In our tests on four layered semiconductors, that index less the one within the layers was 0.2 to 0.6 too high, so a large birefringence may be half the real one, and a small one many times too small or of the wrong sign. With uranium, spin–orbit coupling could lower the edge by anything from almost nothing to about 1.2 eV, and no value from this spectrum is corrected for that. If p, d or f levels of uranium form a band edge, spin–orbit coupling mixes them, which can brighten a weak or forbidden transition, though not one that parity forbids, and can shrink the spread between polarisations. r²SCAN+rVV10 misplaces the f levels of uranium, so the transitions from or to them are unreliable.", "A weaker band lies below the main absorption, and the onset at 1 per μm may be either's.", "The remaining notes are on the crystal's structure and ground state.", "The crystal's relaxation moved far from the starting structure.", "The magnetic order is undecided, since the lowest states are too close to rank with confidence."]}, "run_times": {"this_property": ["HSE06 single point with band energies, 2 runs (14 atoms, 18 k-points, bands at 6 k-points, spin-polarised): 9.6 to 11 min each on 16 vCPUs (Intel Xeon).", "PBEsol+U single point, 2 runs (14 atoms, 9 k-points, spin-polarised): 17 s to 2.3 min each on 4 vCPUs (Intel Xeon).", "PBEsol+U search for the lowest filling of the orbitals (14 atoms, 9 k-points, spin-polarised, light settings): 3.4 min on 4 vCPUs (Intel Xeon).", "r²SCAN+rVV10 single point with independent-particle optics, 2 runs (14 atoms, 96 k-points, spin-polarised): 2.6 min (1 k-point for the optics, 47 empty bands) and 12 min (102 empty bands, k·p interpolation between the k-points) on 16 vCPUs (Intel Xeon).", "Together these used 9.8 vCPU-hours."]}}